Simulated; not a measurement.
{"material": "amorphous LaAlO₃", "defect": "electrons trapped by the film itself, singly and as a closed-shell pair", "method": "These results are calculated by density functional theory, in the hybrid HSE06 unless a key names another functional. The film is modelled by 6 periodic cells, with no surface, which were chosen from 8 for a low energy and a wide gap. First the learned potential PET-MAD-S 1.6 quenched them from the melt at about 60 K/ps, with springs to keep hot anions from pairing. r²SCAN then aged each by keeping whichever of over 100 local disturbances lowered it, and r²SCAN+rVV10 relaxed it to zero stress. Plain r²SCAN then relaxed its atoms once more. Each site is one cell, with the deepest trap that was found in it at each charge. A pair can lie elsewhere than a single carrier, or switch several bonds, so U needn't be one trap's. Our plane-wave PAW DFT code relaxed each charge at fixed volume and spin, first in r²SCAN (500 eV) from distorted starts and from the neighbouring charges' structures, and then in HSE06 (450 eV) from the best of those, at the k-point (¼, ¼, ¼), with Γ too for the band edges. Spin–orbit coupling and zero-point motion are left out. Charged cells have Kumagai and Oba's correction, and vertical levels that of Gake et al., both in our own code, with the film's dielectric constants from perturbation theory in r²SCAN, at Γ in one to three of its cells.", "known_error": "In our tests, mostly on vacancies, H and main-group guests in oxides and nitrides, a site's thermodynamic level in HSE06 moved by 0.05 eV in VASP at the same structures (root mean square), by 0.2 in a cell four times as large, and by 0.2 with 60% more starts, which moved a mean of six sites by 0.1. Most hardly moved, and a few by 1 eV or more. Those starts moved HSE06's vertical levels by 0.4 eV, and formation energies in both HSE06 and r²SCAN by 0.2, apart from two sites in Si₃N₄. Where we compared them, HSE06's gaps of such cells lay from about 1.5 eV under measured ones (SiO₂ and AlN) to about 1 over (Nb₂O₅), so whether a level near an edge is in a real film's gap isn't settled.", "check_against_measurements": "In HSE06, eleven vertical levels in amorphous oxides were 0.9 eV from measured absorption, photoemission and detrapping energies (root mean square), which misses our bar of 0.6, though an absorption also has the attraction that these leave out. The error in a change was 1.2 eV, against 2.1 for predicting none. HSE06's thermodynamic levels in two silicate glasses failed against redox potentials in melts: under 80% of pairs were in order, and changes were worse than predicting none. A melt compensates each charge and these cells don't, and the errors follow the defect's charge, by about 1 eV for each unit.", "definitions": "A level is the Fermi level at which two relaxed charges are equal in energy, whatever barrier lies between them. A vertical level keeps the atoms of its first charge, and has no attraction between electron and hole. Each method's edges are its own highest filled and lowest empty levels of the same cell with nothing added. They can be tail states, and they and the film's own traps can lie on the miscoordinated atoms that a fast quench leaves. U is the level at which a charge gains an electron less that at which it loses one. A carrier counts as spread if under about half of it lies in a sphere of 15 atoms' volume. So small a cell can't hold a shallow, hydrogen-like state. A state with no unpaired electron is spin-restricted. Each method has its own state of each charge, which is the lowest that it found, except that one with a spread carrier has to be 0.7 eV lower to count. Charges that weren't tried can be lower, as the film itself can trap further carriers. A bond is any contact within 0.45 Å of the covalent radii's sum that no third atom bridges at over 80°. An atom's spin or share is that in its Voronoi cell.", "charges_tried": ["0", "−1", "−2"], "site": "3 of 6", "the_host_cells_atoms_by_number_of_bonds_in_r2scan": {"Al": {"4": 19, "5": 2}, "La": {"6": 5, "7": 14, "8": 1, "9": 1}, "O": {"3": 23, "4": 38, "5": 2}}, "structure_before_relaxing_made_from_the_r2scan_host": {"lattice_angstrom": [[11.332, 0.289, -0.009], [0.288, 11.696, -0.043], [-0.014, -0.048, 11.391]], "positions_angstrom": {"Al1": [4.22, 6.89, 7.41], "Al2": [6.36, 9.76, 7.39], "Al3": [9.14, 10.61, 2.64], "Al4": [6.61, 5.69, 11.42], "Al5": [6.02, 2.15, 4.17], "Al6": [5.39, 3.03, 1.18], "Al7": [9.27, 9.07, 5.25], "Al8": [6.73, 0.78, 8.24], "Al9": [10.69, 9.24, 0.41], "Al10": [2.46, 10.74, 2.76], "Al11": [7.41, 11.11, 5.25], "Al12": [1.83, 2.21, 9.28], "Al13": [9.64, 5.77, 4.71], "Al14": [2.27, 3.76, 0.57], "Al15": [2.52, 9.67, 0.08], "Al16": [8.37, 2.14, 6.21], "Al17": [7.69, 10.4, 10.29], "Al18": [0.33, 8.42, 3.4], "Al19": [1.83, 5.72, 2.81], "Al20": [10.42, 1.6, 8.35], "Al21": [4.08, 7.48, 1.73], "La22": [7.16, 7.53, 2.71], "La23": [0.74, 7.24, 6.71], "La24": [10.28, 5.28, 1.05], "La25": [4.07, 8.84, 4.82], "La26": [1.41, 10.44, 8.62], "La27": [11.18, 1.09, 0.65], "La28": [5.16, 8.24, 10.09], "La29": [1.58, 6.44, 10.12], "La30": [5.7, 11.02, 2.06], "La31": [7.32, 6.85, 6.57], "La32": [8.86, 7.44, 9.9], "La33": [4.57, 4.0, 8.62], "La34": [3.71, 0.55, 6.22], "La35": [1.33, 3.65, 6.16], "La36": [4.19, 0.34, 10.24], "La37": [10.05, 4.83, 7.87], "La38": [11.36, 0.13, 5.2], "La39": [4.44, 5.01, 4.81], "La40": [2.5, 2.06, 3.14], "La41": [8.19, 2.7, 10.36], "La42": [8.75, 2.63, 3.09], "O43": [0.9, 5.41, 8.15], "O44": [11.14, 5.66, 5.6], "O45": [5.4, 5.62, 7.05], "O46": [6.68, 6.4, 9.81], "O47": [0.99, 8.23, 8.74], "O48": [1.59, 5.32, 1.06], "O49": [2.4, 3.65, 10.2], "O50": [7.17, 2.9, 5.22], "O51": [5.68, 11.31, 8.11], "O52": [2.44, 10.52, 6.48], "O53": [1.12, 2.66, 1.25], "O54": [5.78, 10.42, 5.69], "O55": [2.11, 4.34, 3.9], "O56": [7.66, 9.73, 2.36], "O57": [4.38, 2.38, 4.61], "O58": [1.89, 9.23, 3.41], "O59": [7.91, 9.44, 6.34], "O60": [3.21, 10.84, 1.17], "O61": [9.77, 1.91, 5.15], "O62": [5.22, 8.37, 7.45], "O63": [3.37, 9.92, 9.95], "O64": [4.96, 8.77, 2.56], "O65": [3.75, 3.53, 1.46], "O66": [8.91, 7.47, 4.58], "O67": [0.89, 0.22, 2.89], "O68": [9.0, 2.55, 7.82], "O69": [10.5, 9.46, 2.22], "O70": [1.67, 1.52, 5.32], "O71": [3.71, 6.55, 9.04], "O72": [6.22, 3.98, 11.37], "O73": [3.38, 6.54, 3.02], "O74": [3.4, 4.09, 6.66], "O75": [10.83, 7.5, 11.33], "O76": [9.23, 0.47, 2.06], "O77": [9.17, 9.74, -0.37], "O78": [10.13, 1.41, 10.04], "O79": [1.7, 0.75, 10.23], "O80": [11.07, 11.86, 7.42], "O81": [11.04, 9.12, 5.07], "O82": [8.59, 5.1, 5.97], "O83": [5.89, 6.99, 4.61], "O84": [8.08, 6.33, 0.85], "O85": [9.42, 4.93, 10.08], "O86": [7.49, 0.6, 6.64], "O87": [9.46, 3.07, 0.93], "O88": [0.76, 9.86, 11.37], "O89": [0.43, 2.48, 8.23], "O90": [7.25, 9.23, 8.97], "O91": [6.58, 0.5, 3.95], "O92": [6.18, 2.37, 8.69], "O93": [3.1, 7.04, 6.08], "O94": [3.8, 11.29, 3.76], "O95": [7.56, 0.32, 9.71], "O96": [3.06, 8.03, 0.41], "O97": [5.42, 6.73, 0.87], "O98": [9.02, 10.65, 4.44], "O99": [5.25, 1.35, 0.69], "O100": [0.45, 6.73, 3.13], "O101": [9.46, 4.92, 3.2], "O102": [3.29, 1.79, 8.36], "O103": [9.52, 7.13, 7.76], "O104": [6.15, 10.3, -0.23], "O105": [6.32, 3.06, 2.68]}}, "gap_in_hse06_ev": 5.32, "gap_in_r2scan_ev": 4.25, "levels": [{"charges": "0/−1", "above_valence_edge_in_hse06_ev": 4.75, "below_conduction_edge_in_hse06_ev": 0.57, "above_valence_edge_in_r2scan_ev": 3.85}, {"charges": "−1/−2", "above_valence_edge_in_hse06_ev": 5.41, "below_conduction_edge_in_hse06_ev": -0.09, "above_valence_edge_in_r2scan_ev": 4.58, "notes_on_hse06": ["Here it lies above the conduction edge, so charge −2 is at best metastable."]}, {"charges": "0/−2", "above_valence_edge_in_hse06_ev": 5.08, "below_conduction_edge_in_hse06_ev": 0.24, "above_valence_edge_in_r2scan_ev": 4.22}], "vertical_levels": [{"from_charge": "−1", "to_charge": "0", "above_valence_edge_in_hse06_ev": 3.57, "below_conduction_edge_in_hse06_ev": 1.75}, {"from_charge": "−1", "to_charge": "−2", "above_valence_edge_in_hse06_ev": 6.1, "below_conduction_edge_in_hse06_ev": -0.77, "notes_on_hse06": ["Here it lies within the conduction band."]}, {"from_charge": "−2", "to_charge": "−1", "above_valence_edge_in_hse06_ev": 4.67, "below_conduction_edge_in_hse06_ev": 0.65}], "u_by_charge_in_hse06_ev": {"−1": 0.66}, "states_in_hse06": [{"charge": "0", "unpaired_electrons": 0, "lowest_of_the_charges_tried_at_fermi_levels": "below 4.75 eV", "unpaired_electrons_tried_in_either_method": [0], "starts": {"HSE06": 1, "r²SCAN": 3}, "largest_force_ev_per_angstrom": 0.014}, {"charge": "−1", "unpaired_electrons": 1, "carriers": "bound", "lowest_of_the_charges_tried_at_fermi_levels": "above 4.75 eV", "correction_included_in_hse06_ev": 0.09, "atoms_with_most_spin": [{"atom": "La37", "spin": 0.32, "bonds": "O at 2.31, O at 2.33, O at 2.36, O at 2.46, O at 2.63, O at 2.83 Å"}, {"atom": "La32", "spin": 0.22, "bonds": "O at 2.36, O at 2.45, O at 2.53, O at 2.56, O at 2.56, O at 2.71 Å"}, {"atom": "La31", "spin": 0.16, "bonds": "O at 2.23, O at 2.34, O at 2.37, O at 2.58, O at 2.65, O at 2.73, O at 2.75 Å"}], "other_minima": [{"uncorrected_energy_over_this_in_hse06_ev": 0.22, "unpaired_electrons": 1}, {"uncorrected_energy_over_this_in_hse06_ev": 0.5, "unpaired_electrons": 1}, {"uncorrected_energy_over_this_in_hse06_ev": 0.64, "unpaired_electrons": 1}], "unpaired_electrons_tried_in_either_method": [1], "starts": {"HSE06": 6, "r²SCAN": 14}, "largest_force_ev_per_angstrom": 0.03, "relaxed_positions_of_atoms_that_moved_over_0.15_angstrom": {"Al3": [9.17, 10.59, 2.79], "Al7": [9.36, 8.92, 5.58], "La32": [8.96, 7.52, 9.56], "La37": [9.89, 4.84, 7.79], "O43": [0.59, 5.54, 8.29], "O46": [6.82, 6.59, 9.95], "O54": [5.63, 10.47, 5.72], "O59": [7.7, 9.42, 6.26], "O74": [3.24, 4.18, 6.72], "O76": [9.32, 0.45, 2.23], "O84": [8.08, 6.27, 1.06], "O98": [9.06, 10.55, 4.59], "O101": [9.62, 4.85, 3.21], "O103": [9.68, 7.94, 7.13]}}, {"charge": "−2", "unpaired_electrons": 0, "carriers": "bound", "correction_included_in_hse06_ev": 0.39, "trapped_pairs": [{"what": "a pair of electrons", "mainly_on": [{"atom": "La37", "share": 0.28, "bonds": "O at 2.33, O at 2.34, O at 2.47, O at 2.51, O at 2.61, O at 2.97, O at 3.11 Å"}, {"atom": "La32", "share": 0.21, "bonds": "O at 2.31, O at 2.48, O at 2.56, O at 2.62, O at 2.69, O at 2.87, O at 2.98, La at 3.59 Å"}, {"atom": "La31", "share": 0.12, "bonds": "O at 2.23, O at 2.36, O at 2.44, O at 2.57, O at 2.68, O at 2.71, O at 2.79, La at 3.59 Å"}]}], "unpaired_electrons_tried_in_either_method": [0], "starts": {"HSE06": 1, "r²SCAN": 35}, "largest_force_ev_per_angstrom": 0.016, "relaxed_positions_of_atoms_that_moved_over_0.15_angstrom": {"Al7": [9.38, 8.95, 5.53], "Al13": [9.69, 5.88, 4.6], "La32": [8.78, 7.31, 9.76], "La37": [9.91, 4.92, 7.7], "O43": [0.68, 5.53, 8.2], "O47": [1.14, 8.26, 8.72], "O54": [5.63, 10.48, 5.71], "O59": [7.71, 9.45, 6.27], "O66": [8.92, 7.54, 4.42], "O76": [9.32, 0.46, 2.23], "O81": [11.14, 9.18, 4.97], "O82": [8.58, 5.24, 5.81], "O98": [9.06, 10.57, 4.57], "O103": [9.73, 7.95, 7.02]}}]}